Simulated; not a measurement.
{"property": "adsorption energy", "adsorbate": "BCl3", "adsorbate_name": "boron trichloride", "adsorbate_formula": "BCl3", "surface": "bare amorphous Al₂O₃", "series": ["Adsorption of BCl3 on bare Al₂O₃, changing its form and face", "Adsorption of BCl3 on amorphous Al₂O₃, changing how the surface is ended"], "definition": "The energy of the slab with one adsorbate, less those of the relaxed clean slab and the free adsorbate, so that a negative one means binding. It has no zero-point, thermal or spin–orbit term.", "method": "Plane-wave PAW DFT, with a dipole correction and Gaussian smearing of 0.01 eV, extrapolated to none. r²SCAN+rVV10 relaxed the slabs at a cutoff of 570 eV with the Γ point. rev-vdW-DF2, RPBE-D3, HSE06-D3 and ωB97M-V are self-consistent single points on those structures, at 510 eV (570 for ωB97M-V). D3 is the dftd3 library's, with zero damping for RPBE and Becke–Johnson damping for HSE06. The free adsorbate is in a box, at Γ. The DFT code's cutoffs are the middle of a smooth edge, and its single points have its search for lower electronic states. The slab's runs have no spin, and that with the adsorbate was tested for a magnetic state.", "slab": "The slab was cut from a glass that the learned potential PET-MAD-S 1.6 quenched from the melt, and that r²SCAN+rVV10 relaxed to zero stress. Its lower part is held, and carries three split water molecules. That potential placed the water, and annealed the slab, and r²SCAN+rVV10 then chose among several forms. Its cell has 36 Al, 57 O and 6 H, and one adsorbate on one side, which is 0.90 per nm².", "search": "The learned potential PET-MAD with D3 and another learned potential proposed poses from 208 starts and 48 further moves. DFT took a few steps in 12 trials, and went on to relax 4. The search was for the whole molecule, and didn't look for its reactions, whose products may lie much lower. Starts were put in contact, so a barrier may lie between the gas and a structure here.", "known_errors": "Against 25 measured energies of small molecules on bare MgO, TiO₂ and ZnO, r²SCAN+rVV10 passed our check. It missed them by 0.12 eV on average (20% of their mean), always binding too strongly, and changes between like cases by 0.08 eV (23%). The other methods' errors in the energies were 9% in rev-vdW-DF2, 17% in RPBE-D3, 24% in HSE06-D3 and 19% in ωB97M-V. None of those adsorbates had B or Cl, so this case counts as unchecked. In 76 adsorptions of molecules on silicon and, less often, its oxide and nitride, mostly weak ones, the mean differences from our values corrected to CCSD(T) were 8% (0.05 eV) for r²SCAN+rVV10, 10% for rev-vdW-DF2, 12% for ωB97M-V, 15% for RPBE-D3 and 17% for HSE06-D3. In 70 random cases, two searches that were at least as thorough as this one differed by over 0.05 eV in five (by up to 1.2 eV, or about 50%), and in a sixth only one of them found a minimum with the molecule whole. So a lower structure is missed in a few per cent or more. In 25 cases, 1.3 to 2 times the area moved the energy by 0.02 eV on average (1%), and 0.19 at most. In 27 cases on nine crystalline faces, a slab half as thick again moved it by 0.01 eV on average (1%) and 0.08 at most, but on rutile TiO₂(110) the thickness moved it by up to 0.3 eV (12%). ", "notes": ["This is one patch of 1.1 nm² of one glass, whose sites differ from each other and from other patches'."], "adsorption_energy_eV": {"r²SCAN+rVV10": -2.11, "rev-vdW-DF2": -1.93, "RPBE-D3": -1.74, "HSE06-D3": -2.19, "ωB97M-V": -2.12}, "agreement": "The 5 functionals agree on the sign. They span 0.45 eV, or 21% of r²SCAN+rVV10's value.", "lower_product_from_another_start": {"about": "So in r²SCAN+rVV10 the whole adsorbate is at best metastable. The barrier to this wasn't calculated and may be high, and other products may lie lower.", "binding": "It is split into BCl2 (bonded to the surface's Al and O) and Cl (bonded to the surface's Al). Within the adsorbate 1 B–Cl bond opened. Within the slab 1 Al–O bond opened and 1 Al–O bond formed.", "energy_from_the_same_zero_eV": {"r²SCAN+rVV10": -3.24, "rev-vdW-DF2": -2.96, "RPBE-D3": -2.77, "HSE06-D3": -3.37, "ωB97M-V": -3.29}}, "in_r²SCAN+rVV10": {"geometry": {"about": "A bond here is a distance within 0.4 Å of the sum of two covalent radii, or 0.3 Å with H.", "binding": "Its B is bonded to 1 O of the surface; 2 of its Cl are each bonded to 1 Al of the surface. Within the slab 1 Al–O bond opened and 1 Al–O bond formed.", "bonds_to_the_surface": {"adsorbate B (which had bonds to 3 Cl) to surface O (which had bonds to 3 Al)": {"ang": [1.43], "bond_index_ICOBI": [0.9]}, "adsorbate Cl (which had bonds to 1 B) to surface Al (which had bonds to 4 O)": {"ang": [2.4], "bond_index_ICOBI": [0.45]}, "adsorbate Cl (which had bonds to 1 B) to surface Al (which had bonds to 3 O)": {"ang": [2.42], "bond_index_ICOBI": [0.43]}}, "height_of_its_lowest_B_over_the_outermost_O_ang": 1.29, "its_most_changed_bonds_free_and_adsorbed_ang": {"B–Cl": [[1.739, 1.968], [1.739, 1.942], [1.739, 1.792]]}, "angles_free_and_adsorbed_deg": {"at its bonded B": [[120.0, 120.0, 120.0], [105.5, 109.2, 112.3]]}, "largest_move_in_the_slab_but_for_H_ang": {"O": 0.59}, "shortest_distance_to_its_periodic_images_ang": 7.42}, "parts_of_the_energy_eV": {"straining_the_slab": 1.33, "straining_the_adsorbate": 2.03, "joining_the_two_in_those_shapes": -5.47}, "rVV10's_term_within_the_whole_eV": -0.29, "bader_charges_e": {"net_on_the_adsorbate's_atoms": -0.03, "at_its_closest_bonds_before_and_after": {"adsorbate B (which had bonds to 3 Cl)": [2.12, 2.15], "surface O (which had bonds to 3 Al)": [-1.71, -1.71], "surface Al (which had bonds to 4 O)": [2.56, 2.57], "adsorbate Cl (which had bonds to 1 B)": [-0.71, -0.72]}}, "dipole_of_the_free_adsorbate_debye": 0.0, "shift_of_the_vacuum_level_on_adsorption_eV": 0.28, "vibrations": {"about": "Harmonic and unscaled. The slab is fixed but for atoms bonded to the adsorbate (unless 6.5 or more times as heavy as their partner), so some modes are partly the slab's. The zero-point change is with all of it fixed. The adsorbed list has only modes with over 12% of their kinetic energy on the adsorbate, so it may lack the Al–Cl stretching against the surface, in which mostly the slab's lighter atom moves. Modes against the surface are rough, and those under 100 cm⁻¹ aren't listed.", "free_per_cm": [956, 953, 471, 455, 254, 254], "adsorbed_per_cm": [1048, 795, 731, 607, 546, 499, 470, 392, 351, 298, 275, 256, 218, 202, 182, 129], "change_of_zero_point_energy_on_adsorption_eV": 0.03}, "other_relaxed_structures": [{"binding": "Its B is bonded to 1 O of the surface; 1 of its Cl is bonded to 1 Al of the surface. Within the slab 1 Al–O bond formed.", "closest_bonds": ["adsorbate B (which had bonds to 3 Cl) to surface O (which had bonds to 2 Al), 1.47 Å", "adsorbate Cl (which had bonds to 1 B) to surface Al (which had bonds to 3 O), 2.50 Å"], "energy_from_the_same_zero_eV": -1.5}], "structure": {"about": "In Å, from the slab's nearest atom, with z along the outward normal.", "cell_ang": [[10.363, 0.0, 0.0], [-0.074, 10.699, 0.0], [0.0, 0.0, 31.0]], "adsorbate": ["B 0.32 -0.03 1.39", "Cl 2.00 0.89 1.84", "Cl -0.98 0.54 2.49", "Cl 0.69 -1.92 1.60"], "nearest_atoms_of_the_slab": ["O 0.00 0.00 0.00", "Al 0.29 -1.62 -0.75", "Al 1.93 2.56 0.09", "Al -0.83 1.55 -0.72", "O 0.25 2.65 0.09", "O 0.61 -3.34 -1.04", "O 2.56 1.36 -1.09", "O 1.80 -1.23 -1.60", "O -2.43 0.44 -0.91", "O 3.11 3.77 -0.08", "Al 1.54 0.42 -2.13"]}}, "orbital_levels_from_the_vacuum_eV": {"about": "A thin slab's edges differ from a thick crystal's, and may be those of either face. An empty level within 1.2 eV of the vacuum is left out.", "r²SCAN+rVV10": {"clean_slab_over_the_whole_zone": {"highest_filled": -7.2, "lowest_empty": -2.87}, "free_adsorbate": {"highest_filled": -8.0, "lowest_empty": -2.4}, "with_the_adsorbate_on_the_mesh": {"highest_filled": -7.34, "lowest_empty": -3.21, "shares_of_those_on_the_adsorbate": [0.1, 0.02]}}, "HSE06": {"clean_slab_over_the_whole_zone": {"highest_filled": -8.03, "lowest_empty": -2.64}, "free_adsorbate": {"highest_filled": -8.71, "lowest_empty": -2.19}, "with_the_adsorbate_on_the_mesh": {"highest_filled": -8.16, "lowest_empty": -2.98, "shares_of_those_on_the_adsorbate": [0.12, 0.02]}}}, "runs_below": "They are those on the slab with its adsorbate, and any that ran out of memory. The references' had like inputs, and are left out with their warnings. The first steps were stopped after six on purpose, which the DFT code can call a failure.", "run_times": ["relaxations with a learned potential, and not DFT (103 atoms): 33 s on one shared H100.", "search for poses with the learned potential PET-MAD-S 1.6.0 and D3 (103 atoms): 1,230 s on 16 vCPUs (AMD EPYC).", "r²SCAN+rVV10 first steps from several poses in the DFT code, 4 runs (103 atoms): 73 to 502 s each on 8 vCPUs (Intel Xeon).", "r²SCAN+rVV10 relaxation, 2 runs (103 atoms): 58 to 97 s each on 8 vCPUs (AMD EPYC, Intel Xeon).", "r²SCAN+rVV10 forces at displaced structures, for vibrations, in the DFT code (103 atoms): 1,674 s on 8 vCPUs (Intel Xeon).", "r²SCAN+rVV10 single point, 3 runs (103 atoms): 65 to 224 s each on 8 vCPUs (AMD EPYC, Intel Xeon).", "rev-vdW-DF2 and RPBE single points, 2 runs (103 atoms): 23 to 41 s each on 8 vCPUs (AMD EPYC).", "HSE06 single point, 2 runs (103 atoms): 242 to 348 s each on 8 vCPUs (AMD EPYC, Intel Xeon).", "ωB97M-V single point, 2 runs (103 atoms): 583 to 648 s each on 8 vCPUs (AMD EPYC)."]}